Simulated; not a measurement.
{"formula": "Ca2MgBiSb", "space_group": "Cmc2_1", "property": "infrared spectrum", "method": {"name": "r²SCAN+rVV10, from the harmonic vibrations at Γ and the Born charges, with the response to a field in r²SCAN", "program": "dft", "known_error": "In our tests of r²SCAN on 200 measured infrared and Raman lines of 41 crystals, half of the frequencies were within 1.6% and nine in ten within 7%, soft ones worst, but no intensity was compared with a measurement."}, "notes": ["By symmetry, the optical modes are 5A2, seen in Raman spectra alone; and 9A1 + 4B1 + 9B2, seen in both Raman and infrared spectra.", "Only a few kinds of bond are examined in naming a mode's motion, so it may also stretch others.", "The lines are at their harmonic, transverse frequencies. Stability away from Γ wasn't calculated. Intensities are areas, averaged over directions and for a mole of the formula as it's written. A relative one has the largest as 100, and is null where symmetry forbids the line. Brackets give the direction of the field that is absorbed. Only the main shares of the kinetic energy are given.", "The remaining notes are on the crystal's structure and ground state.", "The ground state's two gaps alone don't show whether spin–orbit coupling has inverted the bands.", "Without spin–orbit coupling, the gap in r²SCAN+rVV10 of a compound of Pb, Bi or Po can be far wider than the real one, as it is in PbTe and Bi₂Te₃.", "With spin–orbit coupling a gap in r²SCAN+rVV10 is usually too narrow, unless the bands are inverted, so it needn't be nearer the real one than the gap without."], "caution": "Some of these results are doubtful; see the notes after them.", "values": {"infrared_active_lines": 22, "strongest_line_cm-1": 149, "its_intensity_km_per_mol": 423, "total_intensity_km_per_mol": 1488, "highest_polar_longitudinal_frequency_cm-1": 273, "lines": [{"frequency_cm-1": 48, "symmetry": "B2 (∥ b)", "relative_intensity": 0, "raman_active": true, "kinetic_energy": "Bi 95%"}, {"frequency_cm-1": 59, "symmetry": "A1 (∥ c)", "relative_intensity": 1, "raman_active": true, "kinetic_energy": "Bi 71%, Sb 17%"}, {"frequency_cm-1": 60, "symmetry": "A1 (∥ c)", "relative_intensity": 19, "raman_active": true, "kinetic_energy": "Bi 44%, Ca 39%, Sb 15%"}, {"frequency_cm-1": 63, "symmetry": "A2", "relative_intensity": null, "raman_active": true, "kinetic_energy": "Bi 86%"}, {"frequency_cm-1": 79, "symmetry": "A1 (∥ c)", "relative_intensity": 14, "raman_active": true, "kinetic_energy": "Ca 57%, Sb 34%"}, {"frequency_cm-1": 85, "symmetry": "B2 (∥ b)", "relative_intensity": 0, "raman_active": true, "kinetic_energy": "Ca 84%"}, {"frequency_cm-1": 86, "symmetry": "B1 (∥ a)", "relative_intensity": 0, "raman_active": true, "kinetic_energy": "Sb 50%, Bi 39%"}, {"frequency_cm-1": 97, "symmetry": "B2 (∥ b)", "relative_intensity": 0, "raman_active": true, "kinetic_energy": "Sb 51%, Bi 30%"}, {"frequency_cm-1": 98, "symmetry": "A2", "relative_intensity": null, "raman_active": true, "kinetic_energy": "Sb 83%"}, {"frequency_cm-1": 102, "symmetry": "A1 (∥ c)", "relative_intensity": 0, "raman_active": true, "kinetic_energy": "Sb 69%, Bi 22%"}, {"frequency_cm-1": 115, "symmetry": "B2 (∥ b)", "relative_intensity": 0, "raman_active": true, "kinetic_energy": "Sb 79%"}, {"frequency_cm-1": 137, "symmetry": "B1 (∥ a)", "relative_intensity": 16, "raman_active": true, "kinetic_energy": "Ca 92%"}, {"frequency_cm-1": 142, "symmetry": "A2", "relative_intensity": null, "raman_active": true, "kinetic_energy": "Ca 82%"}, {"frequency_cm-1": 143, "symmetry": "A1 (∥ c)", "relative_intensity": 24, "raman_active": true, "kinetic_energy": "Ca 84%"}, {"frequency_cm-1": 149, "symmetry": "B2 (∥ b)", "relative_intensity": 100, "raman_active": true, "kinetic_energy": "Ca 72%, Sb 16%"}, {"frequency_cm-1": 161, "symmetry": "A1 (∥ c)", "relative_intensity": 9, "raman_active": true, "kinetic_energy": "Ca 82%"}, {"frequency_cm-1": 161, "symmetry": "A2", "relative_intensity": null, "raman_active": true, "kinetic_energy": "Ca 99%"}, {"frequency_cm-1": 172, "symmetry": "A1 (∥ c)", "relative_intensity": 0, "raman_active": true, "kinetic_energy": "Ca 68%, Mg 21%"}, {"frequency_cm-1": 173, "symmetry": "B2 (∥ b)", "relative_intensity": 0, "raman_active": true, "kinetic_energy": "Mg 60%, Ca 28%", "motion": "stretches Mg–Sb"}, {"frequency_cm-1": 178, "symmetry": "B1 (∥ a)", "relative_intensity": 96, "raman_active": true, "kinetic_energy": "Ca 73%, Sb 22%"}, {"frequency_cm-1": 182, "symmetry": "A1 (∥ c)", "relative_intensity": 28, "raman_active": true, "kinetic_energy": "Mg 53%, Ca 29%, Sb 17%", "motion": "stretches Mg–Sb"}, {"frequency_cm-1": 192, "symmetry": "B2 (∥ b)", "relative_intensity": 3, "raman_active": true, "kinetic_energy": "Ca 99%"}, {"frequency_cm-1": 244, "symmetry": "B2 (∥ b)", "relative_intensity": 5, "raman_active": true, "kinetic_energy": "Ca 52%, Mg 46%"}, {"frequency_cm-1": 253, "symmetry": "B2 (∥ b)", "relative_intensity": 8, "raman_active": true, "kinetic_energy": "Mg 69%, Ca 27%", "motion": "stretches Mg–Sb and Mg–Bi"}, {"frequency_cm-1": 258, "symmetry": "A1 (∥ c)", "relative_intensity": 6, "raman_active": true, "kinetic_energy": "Mg 86%", "motion": "stretches Mg–Sb and Mg–Bi"}, {"frequency_cm-1": 262, "symmetry": "A2", "relative_intensity": null, "raman_active": true, "kinetic_energy": "Mg 93%", "motion": "stretches Mg–Bi"}, {"frequency_cm-1": 263, "symmetry": "B1 (∥ a)", "relative_intensity": 24, "raman_active": true, "kinetic_energy": "Mg 89%", "motion": "stretches Mg–Bi"}]}, "structure": {"cell": {"a": 4.685, "b": 17.576, "c": 7.301}, "sites": [["Ca", "4a", 0, 0.0218, 0], ["Ca", "4a", 0, 0.1953, 0.3023], ["Mg", "4a", 0, 0.4012, 0.1681], ["Bi", "4a", 0, 0.1784, 0.777], ["Sb", "4a", 0, 0.4356, 0.7814]], "relaxed_in": "r²SCAN+rVV10", "starting_structure": "a calculated one from the Open Quantum Materials Database"}, "ground_state": {"method": "r²SCAN+rVV10", "program": "dft", "energy_above_hull_meV_per_atom": 0, "magnetic_order": "none"}, "notes_on_the_results": {"notes": ["The second strongest line, at 178 cm⁻¹, is 96% as strong as the strongest, so a small error could make them change places.", "The Born charges, as means over directions and each element's atoms, are 2.29 for Ca, 1.61 for Mg, −2.94 for Bi and −3.26 for Sb. A line's dipole needn't follow from the mean Born charges, since their principal values run from 1.62 to 2.98 for Ca.", "Spin–orbit coupling more than halves the gap in r²SCAN+rVV10, so these values, which leave it out, may be far off."]}, "run_times": {"this_property": ["r²SCAN+rVV10 finite-difference Γ-point phonons with their ground state (10 atoms, 120 k-points): 1.8 min on 16 vCPUs (AMD EPYC).", "r²SCAN DFPT permittivity and Born charges with their ground state (10 atoms, 120 k-points, 360-point k-mesh for the density and further k-points of its own for the field's response): 82 s on 16 vCPUs (AMD EPYC).", "Together these used 51 vCPU-minutes."]}}